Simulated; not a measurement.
{"formula": "Sc2WAl3", "space_group": "P6_3/mmc", "property": "relaxed structure and formation energy", "method": {"name": "r²SCAN", "program": "dft", "known_error": "On alloys and other crystals with few anions or none in our tests, it missed measured formation enthalpies by 0.05 eV per atom and volumes by 1.5% on average. Its competing phases and elements may have used any of our builds. Put on one zero, their energies agreed within 0.13 meV per atom in nine of ten, but about one magnetic run in fifty ended in another state."}, "notes": ["A learned potential took the relaxation's first steps, and DFT finished it. No distortion of lower symmetry was looked for, except any that an order of spins or orbitals brings, so the crystal may be unstable against one.", "The values with spin–orbit coupling rest on a further run, with no atom moved. All the others leave it out.", "The hull is built from a list of measured and predicted phases of these elements, in the same method. Most of those were relaxed by a learned potential and then loosely by DFT, which in a few left the potential's cell as it was.", "In our tests the cohesive energies of 22 transition metals missed by 0.4 eV per atom on average, and a compound carries its elements' errors in proportion.", "The states at the Fermi level are averaged over about 0.1 eV.", "The formation energy is relative to hcp Sc (ferromagnetic in r²SCAN, unlike the real metal; the moments lower that metal by about 40 meV per Sc atom), bcc W and fcc Al.", "Our list of phases has no other structure of this formula, so none was compared."], "structure": {"cell": {"a": 5.337, "c": 8.841}, "sites": [["Sc", "4f", "1/3", "2/3", 0.0424], ["W", "2a", 0, 0, 0], ["Al", "6h", 0.8352, 0.6704, 0.25]], "relaxed_in": "r²SCAN", "before_relaxation": {"source": "a calculated one from the Alexandria database", "space_group": "P6_3/mmc", "cell": {"a": 5.349, "c": 8.855}, "sites": [["Sc", "4f", "1/3", "2/3", 0.0435], ["W", "2a", 0, 0, 0], ["Al", "6h", 0.8345, 0.669, 0.25]]}}, "values": {"formation_energy_eV_per_atom": -0.346, "energy_above_hull_meV_per_atom": 79, "cohesive_energy_eV_per_atom": 4.81, "band_gap_eV": 0.0, "states_at_fermi_level_per_eV_per_atom": 0.48, "unenhanced_sommerfeld_coefficient_mJ_per_K2_per_mol_of_atoms": 1.14, "density_g_per_cm3": 5.4, "volume_Å3_per_atom": 18.17, "magnetic_order": "none", "formation_energy_with_spin_orbit_eV_per_atom": -0.34, "band_gap_with_spin_orbit_eV": 0.0, "states_at_fermi_level_with_spin_orbit_per_eV_per_atom": 0.5, "dimensions_of_bonding": 3, "is_polar": false, "nearest_neighbours_Å": {"Al–Al": 2.64, "W–Al": 2.68, "Sc–Al": 3.02}, "neighbours": {"Sc": "9 Al (3 at 3.02 and 6 at 3.24 Å), 3 W at 3.10 Å and 4 Sc (3 at 3.17 and 1 at 3.67 Å)", "W": "6 Al at 2.68 Å and 6 Sc at 3.10 Å [icosahedron]", "Al": "4 Al (2 at 2.64 and 2 at 2.70 Å), 2 W at 2.68 Å and 6 Sc (2 at 3.02 and 4 at 3.24 Å) [icosahedron]"}, "lowest_mixture_of_other_formulas": [{"formula": "ScAl2", "space_group": "Fd-3m", "share_of_atoms": 0.5, "formation_energy_eV_per_atom": -0.53, "structure_is_from": "the Materials Project"}, {"formula": "ScAl", "space_group": "Pbam", "share_of_atoms": 0.333, "formation_energy_eV_per_atom": -0.479, "structure_is_from": "OQMD"}, {"formula": "W", "share_of_atoms": 0.167}], "energy_above_that_mixture_meV_per_atom": 79}, "notes_on_the_results": {"notes": ["No lower state came from starting with parallel or opposed spins."]}, "run_times": {"relaxation_and_ground_state": ["The learned potential PET-MAD, first guess at the structure, which DFT may not use (12 atoms): 14 s on 4 vCPUs (AMD EPYC).", "r²SCAN single point, 8 runs (12 atoms): from 5 s (196 k-points, light settings) to 21 s (196 k-points, spin-polarised, light settings) on 4 vCPUs (AMD EPYC), summing to 94 s.", "r²SCAN single point, 3 runs (24 atoms, spin-polarised, light settings): from 15 s (96 k-points) to 21 s (98 k-points) on 16 vCPUs, summing to 56 s.", "r²SCAN relaxation (12 atoms, 245 k-points, 6 steps): 10 s on 16 vCPUs (Intel Xeon).", "r²SCAN single point with band energies (12 atoms, 320 k-points, bands at 95 k-points): 8 s on 16 vCPUs (Intel Xeon).", "r²SCAN single point with density of states (12 atoms, 144 k-points, 1,152-point k-mesh for the density of states): 7 s on 16 vCPUs (AMD EPYC).", "r²SCAN+SOC single point with density of states (12 atoms, 144 k-points, 1,152-point k-mesh for the density of states): 16 s on 16 vCPUs (AMD EPYC).", "Together these used 33 vCPU-minutes."]}}